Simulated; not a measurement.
{"step": "cyclo[CCH2CH2CHCCH2CHCH]* + O* → cyclo[CCH2CHCHCCH2CHCH]* + OH*", "face": "Rh(100)", "about": "Part of a network of reactions for the thermal atomic layer deposition of Rh on itself. The slab was cut from the crystal at rev-vdW-DF2's lattice (a = 3.811 Å), and is 7.6 Å thick, with its lowest 60% of atoms held. In rev-vdW-DF2 its surface energy is 14% above that of the lowest face that was tried, (111). In rev-vdW-DF2's tests of this slab with Cl, CO and an adatom, a finer k-mesh than the energies' moved an energy of adsorption by up to 0.01 eV (0.6%), a wider cell (where the site was the same) by 0.007 eV (0.4%), and more held layers by 0.02 eV (1.1%), where the percentages are of those energies' mean size.", "method": "Plane-wave PAW DFT in our DFT code. rev-vdW-DF2 made the structures and vibrations, from starts that learned potentials proposed, and r²SCAN+rVV10, optB88-vdW and RPBE are single points on those structures. optB88-vdW is close kin to rev-vdW-DF2, so their agreement shows little, and RPBE has no dispersion, so it binds large fragments too weakly. A star marks what is adsorbed. Each fragment is alone in its cell on a clean face, where a film that grows is crowded and rough. Energies are electronic, with no zero-point energy unless they say so. The slab is Rh80, with its lowest 48 atoms held, in a cell of 1.16 nm² by 25 Å, with a dipole correction. Its k-mesh is 2×2 shifted for structures and 3×3 for energies, which are extrapolated from a Gaussian smearing of 0.2 eV. Each energy had a search for lower electronic states. rev-vdW-DF2's also tested for a magnet, and the other methods have spin only where it found one. Wavenumbers are with the slab held still, so by the reduced mass the stretch of a bond to one of its atoms is too low, by up to about half where that atom is much the lighter. Reactants and products are each at their lowest found, and apart, from runs that aren't among those timed here. Atoms count as bonded within 1.22 times the sum of their covalent radii plus 0.1 Å, and hollows of different stacking aren't told apart.", "search": "The learned potential PET-MAD began 18 scans and 40 guesses with the bonds half made, and refined the lowest, which it also tried at 24 other places. Another learned potential climbed from 32 copies of the lowest tops. DFT tried 1 of the lowest paths, and a lower one may exist. Moves between sites and conformers are taken to be faster than the step. One calculator jumped between all these structures, which is the likely cause of any warning on its trajectory's energy.", "known_errors": ["Against 15 barriers of small molecules on Ru, Rh, Ir and NiAl, derived from measurements (three are those of functionals that match molecular beams, one of them RPBE), the mean absolute error was 0.41 eV (46% of the mean size) in rev-vdW-DF2, 0.50 (55%) in r²SCAN+rVV10, 0.35 (39%) in optB88-vdW and 0.16 (18%) in RPBE. On average rev-vdW-DF2 put the 7 from the gas 0.56 eV (77%) too low, the 5 splittings on the surface 0.29 eV (31%) too low and the 3 recombinations 0.28 eV (22%) too high. In rev-vdW-DF2, 29 differences between them of over 0.2 eV (0.87 on average) were 58% off, and 86% had the right sign. So rev-vdW-DF2 missed our pass mark (0.2 eV and 25%, with differences under 50% off and 85% right in sign). RPBE met it. Trends between faces are barely tested. No measured case had a halogen, a precursor or a large ligand, or was on Mo or a silicide.", "A random 162 steps were searched again on PET-MAD alone, about three times as hard and from another seed. In rev-vdW-DF2 its top was over 0.1 eV lower (about 14% of a typical barrier) in 24, and that much higher in 11. Only 10 of the lower ones were converged saddles that lead to the products, and those were at most 0.5 eV lower.", "As a test of the program alone, VASP made r²SCAN+rVV10 single points on the same structures for 1099 steps of smaller fragments without spin. Its barriers differed from our DFT code's by a mean 0.004 eV (0.6% of their mean size), and by at most 0.03."], "outcome": "The top is a saddle that was converged on DFT's forces, with a negative curvature along its mode. DFT relaxations from its two sides gave the structures before and after it. Those could stop at 0.05 eV/Å, so either may be a shelf and no true minimum.", "top_above_the_reactants_eV": {"rev-vdW-DF2": 1.13, "r²SCAN+rVV10": 1.26, "optB88-vdW": 1.15, "RPBE": 1.19, "range": "0.13 eV, 11% of their mean size (0.13 eV without RPBE)"}, "reaction_energy_eV": {"rev-vdW-DF2": -0.23, "r²SCAN+rVV10": -0.23, "optB88-vdW": -0.21, "RPBE": -0.17, "range": "0.06 eV, 29% of their mean size (0.02 eV without RPBE)", "signs": "agree"}, "rates": {"about": "By transition-state theory, at kT/h over the highest in free energy of the top and the two sides, with no tunnelling, diffusion or count of equivalent paths. Where two fragments meet, a constant is per site, and is to be multiplied by both coverages. The adsorbate's atoms vibrate harmonically on a rigid slab, with imaginary modes and those under 50 cm⁻¹ raised to that, which understates the entropy of what is loosely bound.", "°C": [200, 300, 400], "forward": {"rev-vdW-DF2_zero_point_change_to_the_top_eV": -0.14, "rev-vdW-DF2_prefactor_over_the_top_at_300_°C_per_s": "2.7e+12", "log10_rate_constant_per_s": {"rev-vdW-DF2": [1.9, 3.7, 5.1], "r²SCAN+rVV10": [0.5, 2.6, 4.1], "optB88-vdW": [1.7, 3.6, 4.9], "RPBE": [1.3, 3.2, 4.6], "range": [1.4, 1.1, 1.0], "range_without_RPBE": [1.4, 1.1, 1.0]}}, "backward": {"rev-vdW-DF2_zero_point_change_to_the_top_eV": -0.13, "rev-vdW-DF2_prefactor_over_the_top_at_300_°C_per_s": "4.7e+12", "log10_rate_constant_per_s": {"rev-vdW-DF2": [-0.4, 1.9, 3.5], "r²SCAN+rVV10": [-1.8, 0.7, 2.5], "optB88-vdW": [-0.5, 1.8, 3.5], "RPBE": [-0.5, 1.8, 3.5], "range": [1.4, 1.2, 1.0], "range_without_RPBE": [1.4, 1.2, 1.0]}}}, "in_rev-vdW-DF2": {"apart": {"cyclo[CCH2CH2CHCCH2CHCH]*": "C to 2 Rh (×2); C to 1 Rh (×3)", "O*": "O to 4 Rh", "cyclo[CCH2CHCHCCH2CHCH]*": "C to 2 Rh (×2); C to 1 Rh (×4)", "OH*": "O to 2 Rh"}, "along_the_path": {"before": {"eV_against_the_top_on_the_structures_mesh": -1.18, "parting_C4–H5_Å": 1.1, "forming_H5–O18_Å": 3.63, "bonded": "C to 2 Rh (×2); C to 1 Rh (×3); O to 4 Rh"}, "top": {"eV_against_the_top_on_the_structures_mesh": 0.0, "parting_C4–H5_Å": 1.36, "forming_H5–O18_Å": 1.21, "bonded": "C to 2 Rh (×3); C to 1 Rh (×2); O to 2 Rh"}, "after": {"eV_against_the_top_on_the_structures_mesh": -0.47, "parting_C4–H5_Å": 2.19, "forming_H5–O18_Å": 0.98, "bonded": "C to 2 Rh (×3); C to 1 Rh; O to 2 Rh"}}, "at_the_top": {"bonds_to_the_slab_Å": {"C1–Rh(s)": [2.06, 2.06], "C2–Rh(s)": [2.46], "C10–Rh(s)": [2.04, 2.08], "C11–Rh(s)": [2.18, 2.41], "C13–Rh(s)": [2.09], "O18–Rh(s)": [1.98, 2.0]}, "own_bonds_Å": {"C1–C2": 1.45, "C2–C4": 1.43, "C4–H5": 1.36, "C4–C7": 1.51, "C7–C10": 1.54, "C10–C11": 1.48, "C11–C13": 1.45, "C1–C15": 1.53, "C13–C15": 1.52, "H5–O18": 1.21}, "bader_charge_e": -0.97, "bader_charges_e": {"C1": -0.2, "C2": -0.07, "C4": -0.13, "C7": 0.04, "C10": -0.18, "C11": -0.16, "C13": -0.07, "C15": 0.04, "O18": -0.86}, "work_function_eV": {"clean": 5.37, "with_it": 4.46}, "d_band_centre_of_the_bonded_atoms_when_clean_eV": -1.69, "largest_move_of_a_slab_atom_Å": 0.22, "wavenumbers_cm-1": "1279i 123 155 172 196 208 259 275 335 357 375 408 413 440 485 518 577 627 674 703 727 750 812 836 868 900 912 941 961 985 1024 1060 1089 1134 1145 1183 1196 1226 1228 1266 1270 1321 1327 1376 1385 1419 2690 2844 2870 2881 2915 2927 2990 3017", "structure_Å": "C1 0.00 0.00 1.73; C2 1.23 -0.51 2.30; H3 2.11 0.16 2.28; C4 1.40 -1.73 3.03; H5 2.38 -2.31 2.27; H6 2.01 -1.68 3.94; C7 0.33 -2.80 2.95; H8 -0.41 -2.70 3.77; H9 0.81 -3.79 3.09; C10 -0.40 -2.76 1.61; C11 -1.85 -2.49 1.74; H12 -2.52 -3.33 2.07; C13 -2.28 -1.17 2.14; H14 -3.26 -1.09 2.63; C15 -1.29 -0.09 2.55; H16 -1.03 -0.22 3.62; H17 -1.81 0.89 2.48; O18 3.19 -2.66 1.44; Rh(s) 0.25 -1.37 0.21; Rh(s) 0.19 1.31 0.14; Rh(s) 0.17 -4.01 0.09; Rh(s) -2.51 -4.05 0.03; Rh(s) -2.52 -1.26 0.06; Rh(s) 2.91 -4.08 0.09; Rh(s) 2.97 -1.27 0.02"}}, "run_times": ["a search for a fragment's poses with the learned potential PET-MAD (97 atoms): 810 s on 16 vCPUs (AMD EPYC).", "a search for a step's saddles with the learned potential PET-MAD (98 atoms): 1,964 s on 16 vCPUs (AMD EPYC).", "rev-vdW-DF2 search for a saddle and its ends in our DFT code, with the learned potential PET-MAD choosing the steps (98 atoms): 616 s on 16 vCPUs (AMD EPYC).", "rev-vdW-DF2 relaxation of a slab in our DFT code (80 atoms): 67 s on 16 vCPUs (Intel Xeon).", "rev-vdW-DF2 single point on a slab in our DFT code, with a search for lower electronic states, 3 runs (80 to 98 atoms): 36 to 1,593 s each on 16 vCPUs (AMD EPYC, Intel Xeon).", "r²SCAN+rVV10 single point on a slab in our DFT code, with a search for lower electronic states, 2 runs (80 to 98 atoms): 157 to 211 s each on 16 vCPUs (AMD EPYC).", "optB88-vdW single point on a slab in our DFT code, with a search for lower electronic states, 2 runs (80 to 98 atoms): 129 to 130 s each on 16 vCPUs (Intel Xeon).", "RPBE single point on a slab in our DFT code, with a search for lower electronic states, 2 runs (80 to 98 atoms): 114 to 153 s each on 16 vCPUs (Intel Xeon).", "searches for saddles and their ends with a learned potential, and not DFT (98 atoms): 23 s on one shared H100.", "rev-vdW-DF2 force constants of an adsorbate by finite differences in our DFT code, 3 runs (98 atoms): 1,549 to 2,543 s each on 16 vCPUs (Intel Xeon)."]}